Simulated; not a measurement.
{"formula": "Ti2Nb3Pd", "space_group": "P-1", "property": "relaxed structure and formation energy", "method": {"name": "r²SCAN", "program": "dft", "known_error": "On alloys and other crystals with few anions or none in our tests, it missed measured formation enthalpies by 0.05 eV per atom and volumes by 1.5% on average. Its competing phases and elements may have used any of our builds. Put on one zero, their energies agreed within 0.13 meV per atom in nine of ten, but about one magnetic run in fifty ended in another state."}, "notes": ["A learned potential took the relaxation's first steps, and DFT finished it. No distortion of lower symmetry was looked for, except any that an order of spins or orbitals brings, so the crystal may be unstable against one.", "The hull is built from a list of measured and predicted phases of these elements, in the same method. Most of those were relaxed by a learned potential and then loosely by DFT, which in a few left the potential's cell as it was.", "In our tests the cohesive energies of 22 transition metals missed by 0.4 eV per atom on average, and a compound carries its elements' errors in proportion.", "The states at the Fermi level are averaged over about 0.1 eV.", "A label such as Ti1 counts that element's sites, in the structure's order.", "The formation energy is relative to ω-Ti (lower in r²SCAN than its usual form), bcc Nb and fcc Pd (ferromagnetic in r²SCAN, unlike the real metal; the moments lower that metal by about 10 meV per Pd atom).", "Our list of phases has no other structure of this formula, so none was compared."], "caution": "Some of these results are doubtful; see the notes after them.", "structure": {"cell": {"a": 2.804, "b": 7.936, "c": 9.579, "alpha": 106.37, "beta": 95.22, "gamma": 90.75}, "sites": [["Ti", "2i", 0.1343, 0.3781, 0.3785], ["Ti", "2i", 0.2159, 0.955, 0.6204], ["Nb", "2i", 0.0431, 0.7947, 0.131], ["Nb", "2i", 0.2916, 0.5436, 0.8752], ["Nb", "2i", 0.3768, 0.1258, 0.1339], ["Pd", "2i", 0.4626, 0.7108, 0.3838]], "relaxed_in": "r²SCAN", "before_relaxation": {"source": "a calculated one from the Alexandria database", "space_group": "P-1", "cell": {"a": 2.836, "b": 7.931, "c": 9.588, "alpha": 106.31, "beta": 95.23, "gamma": 90.85}, "sites": [["Ti", "2i", 0.1405, 0.3763, 0.3791], ["Ti", "2i", 0.2182, 0.9544, 0.6205], ["Nb", "2i", 0.0412, 0.7947, 0.1311], ["Nb", "2i", 0.2894, 0.543, 0.8737], ["Nb", "2i", 0.378, 0.1265, 0.1351], ["Pd", "2i", 0.4653, 0.7109, 0.3844]]}}, "values": {"formation_energy_eV_per_atom": -0.134, "energy_above_hull_meV_per_atom": 92, "cohesive_energy_eV_per_atom": 5.59, "band_gap_eV": 0.0, "states_at_fermi_level_per_eV_per_atom": 0.89, "unenhanced_sommerfeld_coefficient_mJ_per_K2_per_mol_of_atoms": 2.1, "density_g_per_cm3": 7.85, "volume_Å3_per_atom": 16.96, "magnetic_order": "ferrimagnetic", "kind_of_order_is_decided_in_this_method": false, "net_moment_μB_per_formula_unit": 0.1, "dimensions_of_bonding": 3, "is_polar": false, "nearest_neighbours_Å": {"Ti–Pd": 2.69, "Ti–Nb": 2.76, "Nb–Nb": 2.77}, "neighbours": {"Ti1": "4 Pd (2 at 2.72 to 2.77 and 2 at 3.17 to 3.26 Å), 6 Ti at 2.75 to 3.23 Å and 4 Nb (2 at 2.76 to 2.84 and 2 at 3.22 to 3.23 Å)", "Ti2": "3 Pd (1 at 2.69, 1 at 2.80 and 1 at 3.15 Å), 4 Nb (1 at 2.76, 1 at 2.80 and 2 at 3.20 Å) and 6 Ti (4 at 2.78 to 2.81 and 2 at 3.15 to 3.23 Å)", "Nb1": "10 Nb at 2.77 to 3.33 Å, 2 Ti at 2.80 and 3.20 Å and 2 Pd at 2.85 and 3.25 Å", "Nb2": "10 Nb (6 at 2.80 to 2.84 and 4 at 3.24 to 3.28 Å), 2 Ti at 2.84 and 3.23 Å and 2 Pd at 2.87 and 3.29 Å", "Nb3": "4 Ti (2 at 2.76, 1 at 3.20 and 1 at 3.22 Å) and 10 Nb at 2.77 to 3.33 Å", "Pd": "8 Ti (4 at 2.69 to 2.80 and 4 at 3.15 to 3.29 Å), 2 Pd at 2.80 Å and 4 Nb (2 at 2.85 to 2.87 and 2 at 3.25 to 3.29 Å)"}, "lowest_mixture_of_other_formulas": [{"formula": "Ti2Pd", "space_group": "I4/mmm", "share_of_atoms": 0.5, "formation_energy_eV_per_atom": -0.453, "structure_is_from": "the Materials Project"}, {"formula": "Nb", "share_of_atoms": 0.5}], "energy_above_that_mixture_meV_per_atom": 92}, "notes_on_the_results": {"notes": ["Another order lies about as low in the rougher runs, and the net moment is small, so the kind of order isn't decided.", "DFT often gives a metal weak moments that the real one lacks, so this one's may not be real."]}, "run_times": {"relaxation_and_ground_state": ["The learned potential PET-MAD, first guess at the structure, which DFT may not use (12 atoms): 14 s on 4 vCPUs (AMD EPYC).", "r²SCAN single point, 2 runs (12 atoms, 48 k-points, spin-polarised): 6.1 to 12 min each on 4 vCPUs (Intel Xeon).", "r²SCAN single point, 2 runs (spin-polarised, light settings): 69 s (12 atoms, 176 k-points) and 3.5 min (24 atoms, 96 k-points) on 16 vCPUs.", "r²SCAN relaxation, 8 runs (12 atoms): from 44 s (500 k-points, 4 steps) to 1.9 min (500 k-points, spin-polarised, 4 steps) on 16 vCPUs, summing to 10 min.", "r²SCAN single point, 15 runs (12 atoms): from 9 s (176 k-points, light settings) to 2.2 min (500 k-points, spin-polarised) on 16 vCPUs, summing to 11 min.", "r²SCAN single point with band energies (12 atoms, 500 k-points, bands at 595 k-points, spin-polarised): 1.7 min on 16 vCPUs (Intel Xeon).", "Together these used 8.6 vCPU-hours."]}}